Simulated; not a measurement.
{"formula": "AlN", "space_group": "R3m", "property": "quasiparticle band gap", "method": {"name": "G₀W₀ from r²SCAN, without phonons or spin–orbit coupling", "program": "dft", "known_error": "In our tests on 44 semiconductors without heavy atoms, none an oxide, G₀W₀ from r²SCAN missed the measured band gap by 0.15 eV on average, and was more often too wide."}, "notes": ["Excitons absorb light below this gap: by some tens of meV in a covalent semiconductor, by up to several tenths of an eV in an oxide, and by 1 to 4 eV where molecular ions or separate groups, such as NO₂⁻ or VO₄³⁻, hold them.", "The DFT code gives the quasiparticle levels, and our own scripts extrapolate them in plane waves and k-points and interpolate them onto a denser mesh of k-points.", "Coordinates of k are in the reciprocal axes of the conventional cell."], "caution": "The crystal's structure or ground state is in some doubt; see the notes after the results.", "structure": {"cell": {"a": 3.096, "c": 37.681}, "sites": [["Al", "3a", 0, 0, 0], ["Al", "3a", 0, 0, 0.1332], ["Al", "3a", 0, 0, 0.2664], ["Al", "3a", 0, 0, 0.5329], ["Al", "3a", 0, 0, 0.733], ["N", "3a", 0, 0, 0.0828], ["N", "3a", 0, 0, 0.216], ["N", "3a", 0, 0, 0.4828], ["N", "3a", 0, 0, 0.6829], ["N", "3a", 0, 0, 0.9496]], "relaxed_in": "r²SCAN", "starting_structure": "a calculated one from the Open Quantum Materials Database"}, "values": {"band_gap_eV": 5.93, "gap_type": "indirect", "valence_top_at": "Γ", "conduction_bottom_at": "zone-boundary point k = (0, 0.5, 1)", "least_direct_gap_eV": 6.31, "least_direct_gap_at": "Γ", "numerical_error_eV": 0.1, "quasiparticle_weight_at_valence_top": 0.8, "quasiparticle_weight_at_conduction_bottom": 0.84, "gap_between_the_same_states_in_r²SCAN_eV": 4.47, "gap_between_the_same_states_with_bare_exchange_eV": 12.3}, "measured": ["Measured on AlN (wurtzite, P63mc): band gap 6.2 eV (300 K, direct).", "Measured on AlN (2H, P63mc): band gap 6.2 eV (300 K).", "Measured on AlN (wurtzite, P63mc): band gap 6.28 eV (300 K).", "Measured on AlN (F-43m): smallest direct gap 5.93 eV (film, spectroscopic ellipsometry)."], "ground_state": {"method": "r²SCAN", "program": "dft", "energy_above_hull_meV_per_atom": 16, "band_gap_eV": 4.47, "magnetic_order": "none"}, "notes_on_the_results": {"notes": ["On 64 k-points, with the screening and the empty bands cut off at 100 eV, G₀W₀'s gap is an unconverged 5.38 eV. Extrapolating the mesh, from 25 and 64 points, changes that by −0.01 eV. Extrapolating the basis, by runs with harder PAW files and cutoffs of up to 260 eV on a coarser mesh, and by a remainder that is fitted to higher cutoffs in small cells, changes it by +0.56 eV. The numerical error is about ±0.10 eV, mostly from the basis.", "The remaining notes are on the crystal's structure and ground state.", "The crystal lies 16 meV per atom above another structure of this formula, a measured one (COD 9008860) in space group P6_3mc."]}, "run_times": {"this_property": ["G₀W₀@r²SCAN quasiparticle energies with their ground state, 6 runs (10 atoms): from 11 s (16 k-points, 257 bands, 100 eV screening cutoff) to 2.4 min (16 k-points, 1,032 bands, 260 eV screening cutoff) on 4 vCPUs (Intel Xeon), summing to 4.8 min.", "r²SCAN single point with band energies (10 atoms, 121 k-points, bands at 8 k-points): 7 s on 4 vCPUs (Intel Xeon).", "Together these used 20 vCPU-minutes."]}}